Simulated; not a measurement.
{"molecule": "SiMe2(iBu)", "what": "The cross section and rate for the ionisation of isobutyldimethylsilicon by electrons, with its polarisability, in the gas", "formula": "C6H15Si", "ligands": {"Me": "methyl", "iBu": "isobutyl"}, "about": "Each species is calculated as one molecule in vacuum, in its lowest form found. Molecules are chosen to fill series, and some have never been made.", "series": ["The ions of MMe2(iBu), in the gas", "The ions of Si(iBu)X2, in the gas", "The ions of SiMe2X, in the gas"], "method": {"structure": "The lowest form found of the neutral, a doublet, from starts that the learned potential OrbMol-v2 proposed. It was relaxed in ωB97X-D3(BJ), in PySCF.", "cross_section": "The binary-encounter-Bethe (BEB) model of Kim and Rudd (Phys. Rev. A 50, 3954), a formula with no fitted constant, on the binding and kinetic energies of Hartree–Fock orbitals from PySCF 2.15.1. Those are in def2-TZVP. The level with the largest share (96%) of the orbital that ωB97X-D3(BJ)'s ion lacks is moved to ωB97M-V's vertical ionisation energy, as is any that lies above that, and the others keep Hartree–Fock's energies, which are often too deep. The rates depend strongly on those levels, so they're rougher than the peak. It's the total over all the ions that a collision gives, but leaves out excitation followed by autoionisation. Orbitals of like energies are listed together. Atoms beyond Ne have that basis uncontracted, and SBKJC core potentials, after Huo and Kim (Chem. Phys. Lett. 319, 576). Ionisation from those cores is left out.", "on_G₀W₀'s_levels": "The same sum, on ωB97X-D3(BJ)'s orbitals in that basis, with their binding energies from PySCF's G₀W₀ (density-fitted, by analytic continuation), and with no level moved. Each estimates a band of the photoelectron spectrum, without spin–orbit coupling, though beyond about 20 eV a real band often breaks up into satellites. Levels that DFT puts deeper than 40 eV only keep DFT's energies, and are marked so. A level's make-up is Löwdin's, in the free atoms' orbitals. Each spin has levels of its own, which only roughly stand for the ion's multiplets.", "dipole_and_polarisability": "ωB97M-V without its VV10 term, in PySCF, with all electrons in x2c-TZVPPall and diffuse functions. The polarisability is the electronic part alone, from the dipole in small static fields."}, "checks_against_measurements": ["On 13 measured peak cross sections of main-group molecules (etchants, CO2 and halides of Si, Ga, Ge and Sn), BEB on Hartree–Fock's levels is off by a mean of 1.54 Å² (20.6%), and it misses the limits that were set beforehand (20% in values, 50% in their differences, and 85% of those with the right sign). Its mean signed error is -9.8%, and its largest is 3.71 Å². Its differences between related molecules are 38% off, and 10 of the 11 that are clearly not zero have the right sign. On those 13, BEB on G₀W₀'s levels is off by 22.7%, and misses the limits too. On 7 more (alcohols, oxides of nitrogen and C2H2), which are too few to judge, the two are off by 12.5% and 20.6%, or 16.1% and 19.5% with a rough value for SiMe4.", "The rates, and the cross sections away from the peak, aren't checked.", "On 240 measured photoelectron bands up to 20 eV, of 50 small closed-shell molecules with no metal (matched in order), G₀W₀ is off by a mean of 0.24 eV (1.6%) and at most 1.0 eV, which passes the limit of 3% that was set beforehand. On 58 measured first bands of closed shells, many with heavy atoms, G₀W₀ is off by a mean of 0.15 eV (1.3%) and at most 0.5 eV, which passes the limit of 3% that was set beforehand. Radicals' aren't checked.", "On 16 measured polarisabilities (of hydrides, halides, three metallocenes and OsO4), ωB97M-V is off by a mean of 0.31 Å³ (3.6%), which passes the limit of 6% that was set beforehand, as do its trends. It had no case like this one, so this counts as unchecked."], "vertical_ionisation_energy_eV": {"ωB97M-V": 6.9, "PBE0-D3(BJ)": 7.07, "r²SCAN-D4": 7.11, "B2GP-PLYP-D3(BJ)": 7.02, "CCSD(T)": 7.09}, "Hartree–Fock_orbitals_[binding_eV,kinetic_eV,electrons]": [[8.1, 18.5, 1, "moved to the ionisation energy"], [11.0, 31.3, 1], [11.2, 31.3, 1], [11.6, 29.1, 2], [12.5, 29.8, 2], [12.7, 33.3, 2], [13.3, 31.0, 2], [14.2, 27.5, 2], [14.5, 26.3, 4], [14.8, 25.8, 4], [15.2, 24.1, 2], [15.5, 24.3, 2], [16.1, 25.4, 2], [16.2, 22.8, 1], [16.8, 22.8, 1], [17.2, 23.1, 1], [17.6, 20.7, 1], [20.8, 32.5, 2], [25.0, 34.1, 6], [26.0, 29.3, 2], [29.3, 34.1, 2], [305.0, 435.9, 12]], "BEB_cross_section_Å²": {"8 eV": 0.248, "10 eV": 0.682, "12 eV": 1.16, "15 eV": 2.77, "20 eV": 7.35, "30 eV": 13.9, "50 eV": 19.2, "70 eV": 20.1, "100 eV": 19.3, "200 eV": 15.0, "500 eV": 8.67, "1000 eV": 5.22}, "its_peak": {"eV": 70, "Å²": 20.1}, "BEB_rate_coefficient_for_Maxwellian_electrons_m³_per_s": {"kT = 2 eV": {"value": 8.7e-16, "with_the_methods'_highest_and_lowest_ionisation_energies": [7.8e-16, 8.7e-16]}, "kT = 3 eV": {"value": 5e-15, "with_the_methods'_highest_and_lowest_ionisation_energies": [4.7e-15, 5e-15]}, "kT = 5 eV": {"value": 2.8e-14, "with_the_methods'_highest_and_lowest_ionisation_energies": [2.7e-14, 2.8e-14]}, "kT = 10 eV": {"value": 1.4e-13, "with_the_methods'_highest_and_lowest_ionisation_energies": [1.4e-13, 1.4e-13]}}, "on_G₀W₀'s_levels": {"G₀W₀_levels_[binding_eV,kinetic_eV,electrons,make-up]": [[7.4, 18.7, 1, "64% Si 3p"], [10.3, 32.0, 2, "71% C 2p"], [10.9, 29.9, 2, "70% C 2p"], [11.8, 30.3, 2, "54% C 2p, 42% H 1s"], [11.8, 33.9, 2, "73% C 2p, 22% H 1s"], [12.4, 31.5, 2, "66% C 2p, 30% H 1s"], [13.3, 28.3, 2, "60% C 2p, 36% H 1s"], [13.8, 26.8, 5, "59% C 2p, 37% H 1s"], [14.0, 26.6, 3, "61% C 2p, 34% H 1s"], [14.4, 24.4, 3, "60% C 2p, 32% H 1s"], [14.6, 24.8, 1, "62% C 2p, 28% H 1s"], [15.0, 25.8, 2, "68% C 2p, 26% H 1s"], [15.1, 23.1, 1, "64% C 2p"], [15.5, 23.3, 1, "62% C 2p, 22% H 1s"], [16.0, 22.3, 2, "65% C 2p"], [18.7, 33.1, 2, "36% C 2p, 32% H 1s"], [21.9, 34.9, 4, "50% C 2s, 33% H 1s"], [22.2, 35.0, 2, "48% C 2s, 34% H 1s"], [22.7, 29.5, 2, "48% C 2s, 32% H 1s"], [25.3, 34.8, 2, "65% C 2s, 21% H 1s"], [279.1, 435.5, 12, "99% C 1s", "DFT's"]], "BEB_cross_section_Å²": {"8 eV": 0.115, "10 eV": 0.493, "12 eV": 1.17, "15 eV": 3.46, "20 eV": 8.77, "30 eV": 16.1, "50 eV": 21.5, "70 eV": 22.3, "100 eV": 21.3, "200 eV": 16.5, "500 eV": 9.43, "1000 eV": 5.66}, "its_peak": {"eV": 68, "Å²": 22.4}, "BEB_rate_coefficient_for_Maxwellian_electrons_m³_per_s": {"kT = 2 eV": 8e-16, "kT = 3 eV": 5.4e-15, "kT = 5 eV": 3.2e-14, "kT = 10 eV": 1.6e-13}, "agreement": "Its first level, at 7.39 eV, is 7% above ωB97M-V's vertical ionisation energy. Its peak is 11% above that on Hartree–Fock's levels, and its rate at kT = 3 eV is 7% above theirs."}, "in_ωB97M-V": {"dipole_moment_D": 0.64, "mean_polarisability_Å³": 16.3}, "atoms_in_ωB97X-D3(BJ)_Å": "Si 0.000 0.000 0.000; C -0.159 -1.246 1.401; H 0.762 -1.283 2.004; H -0.991 -0.960 2.070; H -0.360 -2.261 1.026; C 0.459 1.688 0.691; H 0.537 2.441 -0.108; H 1.421 1.657 1.225; H -0.313 2.029 1.404; C -1.365 -1.994 -2.283; C -2.280 -1.198 -1.348; C -3.653 -0.975 -1.990; C -1.637 0.134 -0.930; H -1.824 -2.952 -2.574; H -1.161 -1.422 -3.204; H -0.392 -2.213 -1.811; H -2.433 -1.801 -0.433; H -4.134 -1.931 -2.254; H -4.329 -0.430 -1.311; H -3.556 -0.381 -2.915; H -2.329 0.689 -0.266; H -1.496 0.776 -1.819", "run_times": ["ωB97X-D3(BJ) relaxations of a neutral species, with its vibrations, and its single points in four functionals and with spin–orbit coupling, and its ions at that structure, its Hartree–Fock orbitals and its dipole in small fields, in PySCF (22 atoms): 1,011 s on 8 vCPUs (AMD EPYC).", "ωB97X-D3(BJ) single points of a neutral and its cation, with the neutral's Hartree–Fock orbitals and G0W0 levels, in PySCF (22 atoms): 171 s on 8 vCPUs (Intel Xeon)."]}